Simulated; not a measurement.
{"formula": "BaSrZn2O2Te2", "space_group": "P3m1", "property": "Raman spectrum", "method": {"name": "harmonic modes at Γ, from force constants, Born charges and Raman tensors by perturbation theory in r²SCAN, with Placzek's formula for a powder's areas at 532 nm and 300 K, off resonance", "program": "The DFT code, with our own scripts for the modes, their symmetries and their areas", "known_error": "In our tests on 40 insulators, half of 110 measured Raman lines were met within 1.4%, and nine in ten within 7%; the line of largest area was the one that is measured strongest in 8 of 10 crystals (whose spectra we took from memory), and no efficiency was set against a measured one."}, "notes": ["Strongest means of largest area. Widths aren't calculated, and a narrow line may stand taller.", "Only a few kinds of bond are examined in naming a mode's motion, so it may also stretch others.", "Polar modes are given at their transverse frequencies, with only the Raman area that is scattered within about 15 cm⁻¹ of those. Their longitudinal and oblique waves scatter at other frequencies, and are left out of the lines, the total and the shares.", "Stability away from Γ wasn't calculated.", "The values leave out spin–orbit coupling.", "The remaining notes are on the crystal's structure and ground state.", "The gap in r²SCAN is typically 20 to 30% too narrow, by our tests.", "With spin–orbit coupling a gap in r²SCAN is usually too narrow, so it needn't be nearer the real one than the gap without."], "caution": "Some of these results are doubtful; see the notes after them.", "structure": {"cell": {"a": 4.253, "c": 12.599}, "sites": [["Ba", "1a", 0, 0, 0], ["Sr", "1b", "1/3", "2/3", 0.5003], ["Zn", "1c", "2/3", "1/3", 0.3066], ["Zn", "1c", "2/3", "1/3", 0.7916], ["O", "1c", "2/3", "1/3", 0.4566], ["O", "1c", "2/3", "1/3", 0.942], ["Te", "1a", 0, 0, 0.7074], ["Te", "1b", "1/3", "2/3", 0.222]], "relaxed_in": "r²SCAN", "starting_structure": "a calculated one from the Open Quantum Materials Database"}, "values": {"lines_allowed_by_symmetry": 14, "strongest_line_cm-1": 149, "strongest_line_percent_of_area": 17, "strongest_line_efficiency_1e-9_per_cm_per_sr": 110, "total_efficiency_1e-9_per_cm_per_sr": 640, "lines": [{"frequency_cm-1": 40, "symmetry": "E", "area_percent_of_strongest": null, "kinetic_energy_and_motion": "Te 43%, Zn 24%, Ba 17%"}, {"frequency_cm-1": 64, "symmetry": "E", "area_percent_of_strongest": 87, "kinetic_energy_and_motion": "Ba 47%, Te 29%"}, {"frequency_cm-1": 76, "symmetry": "A1", "area_percent_of_strongest": "<1", "kinetic_energy_and_motion": "Te 44%, Zn 28%"}, {"frequency_cm-1": 79, "symmetry": "E", "area_percent_of_strongest": 95, "kinetic_energy_and_motion": "Sr 53%, Te 27%"}, {"frequency_cm-1": 107, "symmetry": "A1", "area_percent_of_strongest": 40, "kinetic_energy_and_motion": "Ba 54%, Te 45%"}, {"frequency_cm-1": 123, "symmetry": "A1", "area_percent_of_strongest": 44, "kinetic_energy_and_motion": "Sr 59%, Te 38%"}, {"frequency_cm-1": 148, "symmetry": "E", "area_percent_of_strongest": 96, "kinetic_energy_and_motion": "Zn 69%, Te 31%; shifts ZnO groups"}, {"frequency_cm-1": 149, "symmetry": "E", "area_percent_of_strongest": 100, "kinetic_energy_and_motion": "Zn 69%, Te 31%; shifts ZnO groups"}, {"frequency_cm-1": 176, "symmetry": "A1", "area_percent_of_strongest": 50, "kinetic_energy_and_motion": "Zn 65%, Te 17%; shifts ZnO groups"}, {"frequency_cm-1": 183, "symmetry": "A1", "area_percent_of_strongest": 7, "kinetic_energy_and_motion": "Zn 58%, Te 16%, Sr 15%; shifts ZnO groups"}, {"frequency_cm-1": 268, "symmetry": "E", "area_percent_of_strongest": 9, "kinetic_energy_and_motion": "O 91%; turns ZnO groups"}, {"frequency_cm-1": 281, "symmetry": "E", "area_percent_of_strongest": 32, "kinetic_energy_and_motion": "O 93%; turns ZnO groups"}, {"frequency_cm-1": 521, "symmetry": "A1", "area_percent_of_strongest": 4, "kinetic_energy_and_motion": "O 86%; stretches Zn–O"}, {"frequency_cm-1": 579, "symmetry": "A1", "area_percent_of_strongest": 11, "kinetic_energy_and_motion": "O 87%; stretches Zn–O"}], "optical_modes_by_where_symmetry_allows_them": {"Raman and infrared": "7A1 + 7E"}, "mean_electronic_permittivity": 5.48}, "ground_state": {"method": "r²SCAN", "program": "dft", "energy_above_hull_meV_per_atom": 29, "magnetic_order": "none"}, "notes_on_the_results": {"notes": ["Its lines under 50 cm⁻¹ aren't counted among the strongest, in the shares or in the efficiencies. They lie close to the laser's own line, and their areas go nearly as the inverse square of an unsure frequency. As calculated, and in percent of the strongest line above 50 cm⁻¹, the area is 18 at 40 cm⁻¹.", "The line at 148 cm⁻¹ is 96% as strong as the strongest, so a small error could make them change places.", "A spectrum might not resolve the strongest and the line at 148.0 cm⁻¹. As one line, they would have an efficiency of 216 × 10⁻⁹ per cm and steradian, but only vibrations that symmetry makes equal count as one line here.", "For the three strongest lines above 50 cm⁻¹, the sites with at least 15% of the kinetic energy are: Zn1 (69%) and Te2 (31%) in the E line at 149 cm⁻¹; Zn2 (69%) and Te1 (31%) in the E line at 148 cm⁻¹; Sr (53%) and Te2 (20%) in the E line at 79 cm⁻¹. An element's sites are numbered in the structure's order.", "With a least direct gap of only 2.54 eV in r²SCAN, the Raman strengths are rough, and in our test a gap of 1.2 eV gave ZnO the wrong strongest line. They grow fast as a gap narrows, so any error in the gap shows in them, and a laser of 2.33 eV that is near the real gap, or above it, gives other strengths, by resonance."]}, "run_times": {"this_property": ["r²SCAN DFPT Γ-point phonons, permittivity and Born charges with their ground state (8 atoms, 144 k-points, further k-points of its own for the field's response): 44 s on 16 vCPUs (AMD EPYC).", "r²SCAN DFPT Raman tensors and χ⁽²⁾ with their ground state (8 atoms, 72 k-points, 576-point k-mesh for the density and further k-points of its own for the field's response): 3.0 min on 16 vCPUs (AMD EPYC).", "Together these used 59 vCPU-minutes."]}}